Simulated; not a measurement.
{"formula": "HfV2Ga4", "space_group": "I4/mmm", "property": "phonon spectrum", "method": {"name": "harmonic phonons by finite displacements in r²SCAN", "program": "The DFT code for the forces and phonopy 4.13 for the interpolation, with our own scripts for the force constants and sums", "known_error": "In our tests on crystals that r²SCAN makes magnetic metals, the highest optical frequency at Γ, without any longitudinal shift, was typically 4% from the measured one and at worst 19% (12 crystals), but it gave a stable ferromagnet (hcp Co) a large imaginary mode in two programs."}, "notes": ["The force constants are from frozen waves at 9 distinct wavevectors, on a superlattice that is at least 16 Å across.", "The electrons are smeared by 0.15 eV, which weakens any anomaly that comes from the Fermi surface.", "The sums over the modes are given whether or not the crystal survives to each temperature, and leave out anharmonicity, thermal expansion, the electrons' part and the spins' part.", "The k-points can move a metal's low modes far: in our tests a denser mesh raised one by half in one metal, and made a large imaginary one real in another.", "The spectrum is that of this magnetic state, and weak moments that the real metal lacks could hide an instability.", "An instability that the Fermi surface causes between the calculated wavevectors could be missed, as could a weak one to a uniform strain.", "The Debye temperature is that of a Debye spectrum with the same mean frequency, and can lie far from the usual one, which rests on the sound waves.", "The dispersion's lines are in the reciprocal axes of the conventional cell, and run from Γ up to the wave that doubles the primitive cell. A point with * is interpolated, which is least sure for the lowest branches, and can make a real mode imaginary.", "Wavevectors q are in the reciprocal axes of the conventional cell. After ≡ comes the shortest equivalent one.", "The values leave out spin–orbit coupling."], "caution": "The crystal's structure or ground state is in some doubt; see the notes after the results.", "values": {"has_imaginary_modes": false, "highest_frequency_cm-1": 314, "optical_frequencies_at_gamma_cm-1": [97, 99, 109, 109, 138, 138, 146, 182, 205, 209, 214, 214, 222, 288, 288, 294, 294, 308], "frequencies_at_zone_boundary_cm-1": {"q = (1/2, 0, 1/2)": [69, 94, 107, 110, 123, 125, 132, 138, 169, 172, 185, 203, 214, 214, 239, 252, 259, 259, 275, 290, 303], "q = (1/2, 1/2, 0)": [70, 81, 84, 97, 105, 112, 146, 147, 176, 179, 185, 206, 211, 216, 228, 241, 244, 246, 286, 293, 299], "q = (0, 0, 1) ≡ (1, 0, 0)": [91, 93, 93, 106, 106, 141, 172, 177, 177, 182, 183, 207, 224, 235, 235, 245, 245, 251, 251, 252, 267]}, "dispersion_cm-1": {"(ζ, 0, 0)": {"ζ = 0": [0, 0, 0, 97, 99, 109, 109, 138, 138, 146, 182, 205, 209, 213, 213, 222, 288, 288, 294, 294, 308], "ζ = 1/4*": [39, 51, 65, 96, 98, 100, 125, 142, 145, 162, 184, 191, 208, 211, 213, 234, 282, 284, 289, 291, 305], "ζ = 1/2": [71, 72, 97, 102, 106, 115, 152, 154, 160, 174, 176, 182, 206, 216, 222, 241, 268, 272, 275, 282, 296], "ζ = 3/4*": [82, 87, 102, 104, 105, 143, 165, 165, 170, 176, 181, 206, 209, 230, 233, 237, 253, 255, 258, 270, 279], "ζ = 1": [91, 93, 93, 106, 106, 141, 172, 177, 177, 182, 183, 207, 224, 235, 235, 245, 245, 251, 251, 252, 267]}, "(ζ, ζ, 0)": {"ζ = 0": [0, 0, 0, 97, 99, 109, 109, 138, 138, 146, 182, 205, 209, 213, 213, 222, 288, 288, 294, 294, 308], "ζ = 1/8*": [25, 28, 54, 96, 100, 108, 110, 140, 142, 157, 183, 202, 203, 209, 218, 229, 282, 289, 291, 293, 307], "ζ = 1/4*": [47, 53, 87, 94, 101, 112, 126, 143, 154, 166, 181, 198, 202, 208, 223, 233, 268, 281, 290, 291, 303], "ζ = 3/8*": [64, 71, 90, 94, 103, 112, 146, 154, 164, 170, 177, 207, 208, 216, 226, 229, 253, 264, 288, 292, 300], "ζ = 1/2": [70, 81, 84, 97, 105, 112, 146, 147, 176, 179, 185, 206, 211, 216, 228, 241, 244, 246, 286, 293, 299]}, "(0, 0, ζ)": {"ζ = 0": [0, 0, 0, 97, 99, 109, 109, 138, 138, 146, 182, 205, 209, 213, 213, 222, 288, 288, 294, 294, 308], "ζ = 1/4*": [49, 49, 77, 103, 109, 120, 120, 136, 136, 151, 182, 212, 214, 214, 221, 232, 281, 281, 291, 291, 313], "ζ = 1/2": [77, 77, 95, 124, 124, 125, 141, 144, 144, 158, 182, 214, 215, 215, 222, 264, 264, 265, 279, 279, 301], "ζ = 3/4*": [89, 89, 91, 112, 112, 137, 167, 169, 169, 173, 182, 210, 224, 225, 225, 249, 249, 264, 264, 269, 275], "ζ = 1": [91, 93, 93, 106, 106, 141, 172, 177, 177, 182, 183, 207, 224, 235, 235, 245, 245, 251, 251, 252, 267]}}, "density_of_states": {"bin_width_cm-1": 20, "percent_of_modes": [0, 0, 1, 5, 10, 9, 7, 8, 9, 6, 8, 11, 6, 8, 9, 2]}, "mean_frequency_cm-1": 185, "mean_frequency_by_element_cm-1": {"Hf": 109, "V": 239, "Ga": 177}, "debye_temperature_of_the_mean_frequency_K": 355, "widest_gap_cm-1": 0, "zero_point_energy_meV_per_atom": 34.4, "vibrational_free_energy_meV_per_atom": {"50 K": 34, "100 K": 31, "200 K": 15, "298 K": -12, "600 K": -138, "1000 K": -363}, "vibrational_entropy_J_per_K_mol_atoms": {"50 K": 2.4, "100 K": 9.3, "200 K": 21.9, "298 K": 30.8, "600 K": 47.6, "1000 K": 60.2}, "isochoric_heat_capacity_J_per_K_mol_atoms": {"50 K": 5.7, "100 K": 14.4, "200 K": 21.3, "298 K": 23.2, "600 K": 24.5, "1000 K": 24.8}, "isochoric_specific_heat_at_298_K_J_per_g_K": 0.29, "mean_on_site_force_constant_N_per_m": {"Hf": 147, "V": 180, "Ga": 145}, "rms_displacement_along_one_axis_at_298_K_Å": {"Hf": 0.07, "V": 0.063, "Ga": 0.074}, "rms_displacement_along_one_axis_at_0_K_Å": {"Hf": 0.031, "V": 0.039, "Ga": 0.04}, "rms_displacement_by_axis_at_298_K_Å": {"Hf": {"c": 0.074, "perpendicular to c": 0.069}, "V": {"c": 0.061, "perpendicular to c": 0.063}, "Ga": {"c": 0.085, "perpendicular to c": 0.068}}}, "measured": ["Measured: Debye temperature 419 K (calorimetric, low-temperature heat capacity)."], "structure": {"cell": {"a": 6.421, "c": 5.206}, "sites": [["Hf", "2a", 0, 0, 0], ["V", "4d", 0, 0.5, 0.25], ["Ga", "8h", 0.3031, 0.3031, 0]], "relaxed_in": "r²SCAN", "starting_structure": "a calculated one from the Materials Project"}, "ground_state": {"method": "r²SCAN", "program": "dft", "energy_above_hull_meV_per_atom": 0, "magnetic_order": "antiferromagnetic"}, "notes_on_the_results": {"notes": ["The zone's boundary is listed only where a wave doubles the cell. The softest mode there has 58% of its kinetic energy on Hf and 41% on Ga, and moves the atoms mostly perpendicular to c. Hf moves furthest.", "The spectrum has no gap wider than 6 cm⁻¹.", "The forces are those of its calculated antiferromagnetic order at 0 K.", "The remaining notes are on the crystal's structure and ground state.", "Only some starts reach its moments, and DFT often gives such a metal moments that the real one lacks, so this one's may not be real."]}, "run_times": {"this_property": ["r²SCAN single point, 40 runs (spin-polarised): from 29 s (14 atoms, 432 k-points) to 12 min (56 atoms, 108 k-points) on 16 vCPUs (AMD EPYC), summing to 3.9 h.", "phonopy, phonon spectrum and thermal properties from given force constants (7 atoms): 2 s on 4 vCPUs (AMD EPYC).", "phonopy, phonon density of states from given force constants (7 atoms): 2 s on 4 vCPUs (AMD EPYC).", "phonopy, phonon dispersion from given force constants (7 atoms): 1 s on 4 vCPUs (AMD EPYC).", "Together these used 62 vCPU-hours."]}}